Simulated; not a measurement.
{"formula": "LaYV2O8", "space_group": "I-4m2", "property": "lattice thermal conductivity", "of": {"temperature_K": 600}, "method": {"name": "the phonons' Boltzmann equation with three-phonon, four-phonon and isotope scattering, and wave-like tunnelling between branches, on forces from r²SCAN", "program": "The DFT code, phono3py 4.13 and FourPhonon 1.3, with our own scripts for the force constants", "known_error": "In our test of r²SCAN near 300 K on 7 crystals with such strongly damped phonons, it was typically a factor of 1.4 from the measured value, and mostly too low."}, "notes": ["La and Y are ordered here on sites with like surroundings, over which a real sample may mix them at random. The conductivity is the ordered model's. Scattering by disorder is left out, so the disordered alloy's may be several times lower, above all where it mixes unlike masses.", "The conductivity is a mean over directions, for the perfect lattice as it is at 0 K, whether or not that survives to this temperature.", "The force constants were fitted to the forces in 118 randomly displaced supercells, with Born charges found by perturbation theory with r²SCAN.", "The strongest bonds set the cubic forces' share, which says little of a loosely held atom.", "The carriers' medians are weighted by the heat that each mode carries, and that of the free path needn't be the product of the other two. These medians follow whichever modes still carry the heat, so more scattering can raise them.", "Branches are counted from the lowest at each wavevector.", "The phonons' mesh has 686 wavevectors, and a listed mode's share of the heat is that of all its equivalent wavevectors together. The modes nearest Γ also stand for the longer waves that the mesh misses, so their shares, and those of the lowest frequencies, depend on the mesh. The four-phonon rates are sampled at random, so the lifetime and share of a mode that is scattered mostly that way can be far off.", "Tunnelling between branches is in the conductivity, and is left out of the shares of the heat and of the medians.", "An element's sites are numbered in the order in which the structure lists them.", "Wavevectors q are in the reciprocal axes of the conventional cell.", "The remaining notes are on the crystal's structure and ground state.", "In our tests on thirteen oxides of pentavalent V, the gap in r²SCAN was from 13% narrower than the measured one to 30% wider, and more often wider."], "caution": "Some of these results are doubtful; see the notes after them.", "values": {"conductivity_W_per_m_K": 2.9, "conductivity_by_axis_W_per_m_K": {"a": 2.6, "b": 2.6, "c": 3.4}, "isotopically_pure_conductivity_W_per_m_K": 2.9, "conductivity_in_100_nm_grains_W_per_m_K": 2.5, "conductivity_by_axis_within_one_100_nm_grain_W_per_m_K": {"a": 2.2, "b": 2.2, "c": 3.0}, "frequency_below_which_heat_is_carried_in_100_nm_grains_cm-1": {"50%": 69, "90%": 265}, "percent_of_heat_by_the_lowest_three_branches_in_100_nm_grains": 72, "lattice_thermal_diffusivity_mm2_per_s": 1.1, "isochoric_heat_capacity_MJ_per_m3_K": 2.65, "heat_carriers": {"median_free_path_nm": 13, "median_speed_km_per_s": 3.4, "median_lifetime_ps": 3.1, "percent_of_heat_capacity_that_carries_half_the_heat": 1.0}, "frequency_below_which_heat_is_carried_cm-1": {"50%": 61, "90%": 184}, "percent_of_heat_by_frequency_cm-1": {"0 to 50": 32, "50 to 100": 44, "100 to 150": 9, "150 to 200": 6, "200 to 250": 0, "250 to 300": 1, "300 to 350": 2, "350 to 400": 1, "400 to 450": 0, "over 450": 5}, "percent_of_heat_by_branch": {"1": 34, "2": 27, "3": 15, "4": 3, "5": 2, "6": 2, "7 to 36": 17}, "modes_that_carry_the_most_heat": [{"branch": 3, "at": "q = (1/7, 0, 1/7)", "equivalent_wavevectors": 8, "frequency_cm-1": 69, "speed_km_per_s": 7.1, "lifetime_ps": 3.9, "percent_of_heat": 3.9}, {"branch": 2, "at": "q = (1/7, 0, 0)", "equivalent_wavevectors": 4, "frequency_cm-1": 20, "speed_km_per_s": 3.1, "lifetime_ps": 37, "percent_of_heat": 3.7}, {"branch": 3, "at": "q = (1/7, 0, 0)", "equivalent_wavevectors": 4, "frequency_cm-1": 45, "speed_km_per_s": 6.7, "lifetime_ps": 7.3, "percent_of_heat": 3.4}, {"branch": 2, "at": "q = (1/7, 0, 1/7)", "equivalent_wavevectors": 8, "frequency_cm-1": 42, "speed_km_per_s": 4.4, "lifetime_ps": 7.3, "percent_of_heat": 2.7}, {"branch": 1, "at": "q = (1/7, 0, 1/7)", "equivalent_wavevectors": 8, "frequency_cm-1": 24, "speed_km_per_s": 2.8, "lifetime_ps": 18, "percent_of_heat": 2.7}, {"branch": 2, "at": "q = (2/7, 1/7, 0)", "equivalent_wavevectors": 8, "frequency_cm-1": 47, "speed_km_per_s": 5.6, "lifetime_ps": 5.3, "percent_of_heat": 2.4}, {"branch": 1, "at": "q = (2/7, 1/7, 1/7)", "equivalent_wavevectors": 16, "frequency_cm-1": 49, "speed_km_per_s": 4.4, "lifetime_ps": 4.2, "percent_of_heat": 2.2}, {"branch": 1, "at": "q = (3/7, 1/7, 1/7)", "equivalent_wavevectors": 16, "frequency_cm-1": 54, "speed_km_per_s": 4.5, "lifetime_ps": 3.7, "percent_of_heat": 2.0}], "heat_capacity_weighted_anharmonic_linewidth_percent_of_frequency": 5.9, "cubic_forces_at_classical_thermal_displacements_percent_of_harmonic": 20, "four_phonon_percent_of_heat_carrying_phonons_scattering": 18, "tunnelling_percent_of_conductivity": 19}, "structure": {"cell": {"a": 7.304, "c": 6.412}, "sites": [["La", "2a", 0, 0, 0], ["Y", "2c", 0, 0.5, 0.25], ["V", "2b", 0, 0, 0.5], ["V", "2d", 0, 0.5, 0.75], ["O", "8i", 0.1848, 0, 0.6645], ["O", "8i", 0.3242, 0, 0.0747]], "relaxed_in": "r²SCAN", "starting_structure": "a guess, made by putting other elements into another crystal's structure, and relaxing or resizing it with learned potentials"}, "ground_state": {"method": "r²SCAN", "program": "dft", "energy_above_hull_meV_per_atom": 18, "magnetic_order": "none"}, "notes_on_the_results": {"notes": ["The conductivity would be 26% higher without four-phonon scattering, and 1% higher in the relaxation-time approximation.", "Our own correction for the longest sound waves, which phono3py's mesh samples poorly, gives 10% of the conductivity.", "The grains' walls are taken to scatter every phonon. The conductivity in grains includes 0.56 W/(m K) of tunnelling, which was calculated again with the walls' scattering added to the modes' widths. The values by axis within one grain include tunnelling.", "Tunnelling isn't calculated again for the mean values without four-phonon scattering and with one isotope of each element, but is held at 0.56 W/(m K).", "By the fitted force constants, the lowest optical mode at Γ is 79 cm⁻¹, moving the atoms mostly perpendicular to c, with 100% of its kinetic energy on O (70% on O2 and 30% on O1); and the lowest mode of the waves that double the cell, at the zone-boundary point q = (0, 0, 1), is 41 cm⁻¹, moving the atoms mostly perpendicular to c, with 38% of its kinetic energy on La, 23% on O (15% on O2), 21% on V (14% on V2) and 18% on Y. A mode can be low because its atoms are heavy, so these shares needn't show which atom is held most loosely.", "At 600 K its phonons are strongly damped. Heat then also shifts their frequencies, which is left out, and can change the value by a third or more.", "A separate calculation of its harmonic spectrum, by frozen waves, found no imaginary mode at its own wavevectors."]}, "run_times": {"this_property": ["Drawing of randomly displaced supercells: 1 s on 4 vCPUs (AMD EPYC).", "r²SCAN single point, 104 runs: from 8 s (36 atoms, 4 k-points) to 30 s (48 atoms, 2×2×2 k-mesh) on 4 vCPUs (AMD EPYC), summing to 29 min.", "r²SCAN single point, 18 runs (60 atoms): from 7 s to 16 s (both of those: 2×2×2 k-mesh) on 16 vCPUs (AMD EPYC), summing to 3.5 min.", "r²SCAN DFPT permittivity and Born charges with their ground state (12 atoms, 4×4×4 k-mesh, further k-points of its own for the field's response): 8 s on 16 vCPUs (AMD EPYC).", "phono3py and FourPhonon, phonon Boltzmann transport with three-phonon scattering and randomly sampled four-phonon processes, after a fit of force constants to given forces (12 atoms, 686 three-phonon q-points): 3.0 min on 16 vCPUs (AMD EPYC).", "Together these used 3.7 vCPU-hours."]}}